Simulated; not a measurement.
{"formula": "Gd2Ni2O5", "space_group": "P4/mmm", "property": "refractive index and optical absorption", "method": {"name": "r²SCAN+U by independent particles, moved to HSE06's gap, without excitons, local fields, phonons or spin–orbit coupling", "program": "dft", "known_error": "We have no test on magnets, and in our tests on 54 other crystals with direct gaps over 1.2 eV, it missed the refractive index measured below the gap by 3% on average."}, "notes": ["In a magnet one shift for all transitions is crude, and those within an ion's own shell, which colour many such crystals, are missing. r²SCAN+U misplaces the f levels of Gd, so the transitions from or to them are unreliable.", "The onsets share the error of HSE06's gap. In our tests on 44 magnetic insulators of 3d metals, HSE06 missed the measured gap, mostly an edge of absorption, by 0.7 eV on average, and was usually too wide.", "The remaining notes are on the crystal's structure and ground state.", "In our tests on oxides, the gap in r²SCAN with a U missed measured ones by 0.5 eV on average, and was about as often too wide as too narrow.", "r²SCAN+U can choose the wrong magnetic order, or give one to a crystal that really has none."], "values": {"refractive_index_at_long_wavelengths": 2.34, "electronic_permittivity": 5.5, "refractive_index_at_589_nm": 2.47, "refractive_index_at_589_nm_by_polarisation": {"across c": 2.43, "along c": 2.56}, "birefringence_at_long_wavelengths": 0.089, "birefringence_at_589_nm": 0.13, "abbe_number": null, "onset_of_direct_absorption_at_1_per_μm_eV": 2.76, "onset_above_band_gap_eV": 0.78, "onset_of_direct_absorption_at_10_per_μm_eV": 3.48, "direct_absorption_at_589_nm_per_μm": 0, "efficiency_of_an_ideal_solar_cell_0.5_μm_thick_by_direct_absorption_percent": 5.2}, "structure": {"cell": {"a": 3.879, "c": 6.903}, "sites": [["Gd", "1a", 0, 0, 0], ["Gd", "1b", 0, 0, 0.5], ["Ni", "2h", 0.5, 0.5, 0.2757], ["O", "1c", 0.5, 0.5, 0], ["O", "4i", 0, 0.5, 0.2858]], "relaxed_in": "r²SCAN+U (U = 2.4 eV on Ni)", "starting_structure": "a calculated one from the Open Quantum Materials Database"}, "ground_state": {"method": "r²SCAN+U", "program": "dft", "energy_above_hull_meV_per_atom": 276, "magnetic_order": "antiferromagnetic"}, "notes_on_the_results": {"notes": ["Every transition is moved up by 0.92 eV, which makes the least direct gap 2.63 eV, as in HSE06. The band gap in HSE06 is 1.98 eV, and without phonons nothing is absorbed between the two.", "The transition across r²SCAN+U's least direct gap is weak: its Kane energy 2|p|²/m is 0.03 eV, as a mean over polarisations (0.05 across c and 0.00 along c). The first transition at that point whose mean Kane energy is 1 eV or more lies 3.01 eV higher.", "Some polarisation reaches 1 per μm at 2.74 eV, and at 2.86 eV all of them do, a spread of 0.12 eV. By axis, it is first reached at 2.86 eV across c and 2.74 eV along c.", "Up to 10 eV, the mean ε₂, smoothed, has peaks of 4.5 at 4.4 eV, 5.2 at 5.4 eV and 5.8 at 7.3 eV.", "The mean index rises by 0.1252 from 656 to 486 nm, for an Abbe number of 11.7, which doesn't count, since the crystal absorbs at or near those wavelengths.", "Sunlight (AM1.5G) offers 15.1 mA/cm² above the band gap of 1.98 eV, of which a film 500 nm thick on a mirror, with no reflection at its front, absorbs 3.4 by direct transitions. With only the radiative loss of a perfect absorber with that gap, a film's efficiency would be 5.2%. With so indirect a gap a real film also absorbs with a phonon's help, as silicon does, and could be far more efficient."]}, "run_times": {"this_property": ["HSE06 single point with band energies (18 atoms, 32 k-points, bands at 1 k-point, spin-polarised): 77 s on 16 vCPUs (Intel Xeon).", "r²SCAN+U single point with independent-particle optics, 2 runs (18 atoms, 192 k-points, spin-polarised): 3.5 min (1 k-point for the optics, 93 empty bands) and 55 min (117 empty bands) on 4 vCPUs (AMD EPYC).", "Together these used 4.3 vCPU-hours."]}}